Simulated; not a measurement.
{"formula": "Sc5ZrIn3", "space_group": "P6_3/mcm", "property": "plasma frequency and Fermi velocity", "method": {"name": "r²SCAN", "program": "The DFT code and BoltzTraP2 26.3.1", "known_error": "In our tests on 28 metals, its plasma frequencies missed the measured ones by 13% in the median and were mostly too high, most of all in the magnets Fe and FeSn, at 1.7 and 2.6 times the measured."}, "notes": ["BoltzTraP2 interpolated the bands from 1099 irreducible k-points. The sums over the Fermi surface are at 300 K, without spin–orbit coupling. The plasma frequency is Drude's, unscreened. All electrons are taken to have one mean free path λ, which isn't calculated. Correlations that make electrons heavier are left out.", "These are the figures of the magnetic order that is given, and can change much with that order.", "The remaining notes are on the crystal's structure and ground state.", "r²SCAN can give a metal moments that are too large, or that the real one lacks, and can choose the wrong order."], "structure": {"cell": {"a": 8.717, "c": 6.265}, "sites": [["Sc", "4d", "1/3", "2/3", 0], ["Sc", "6g", 0.323, 0, 0.25], ["Zr", "2b", 0, 0, 0], ["In", "6g", 0.6588, 0, 0.25]], "relaxed_in": "r²SCAN", "starting_structure": "a calculated one from the Alexandria database"}, "values": {"plasma_frequency_eV": 1.62, "rms_fermi_velocity_1e5_m_per_s": 1.78, "resistivity_times_mean_free_path_1e-16_ohm_m2": 38.8, "lowest_plasma_frequency_eV": 1.09, "highest_plasma_frequency_eV": 2.36, "resistivity_times_mean_free_path_along_best_axis_1e-16_ohm_m2": 20.0, "resistivity_times_mean_free_path_along_worst_axis_1e-16_ohm_m2": 73.3, "spin_polarisation_of_current_percent": 34}, "ground_state": {"method": "r²SCAN", "program": "dft", "energy_above_hull_meV_per_atom": 0, "magnetic_order": "ferrimagnetic"}, "notes_on_the_results": {"notes": ["The plasma frequency is 1.09 eV in the ab plane and 2.36 along c, with a root mean square of 1.62.", "The resistivity times λ is 73.3 × 10⁻¹⁶ Ω m² in the ab plane and 20.0 along c, with a harmonic mean of 38.8.", "The mean plasma frequency is 1.33 eV for the majority spin and 0.93 eV for the minority spin, which add in squares. In these sums the two spins have 0.64 and 0.09 states per eV and atom, with root-mean-square velocities of 1.55 and 2.98 × 10⁵ m/s. With one relaxation time, the current's spin polarisation is 34%, in favour of the majority spin."]}, "run_times": {"this_property": ["r²SCAN single point with band energies, 10 runs (18 atoms, 288 k-points, spin-polarised): from 43 s (bands at 32 k-points) to 2.3 min (bands at 550 k-points) on 16 vCPUs (AMD EPYC), summing to 16 min.", "BoltzTraP2, band interpolation and Boltzmann transport, 5 runs (18 atoms, 21 bands): from 5 s (32 irreducible k-points) to 15 s (1,099 irreducible k-points) on 4 vCPUs (AMD EPYC), summing to 38 s.", "Together these used 4.4 vCPU-hours."]}}